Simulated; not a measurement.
{"formula": "Hf2Co3Si5", "space_group": "Cmc2_1", "property": "electric field gradients and quadrupole couplings", "method": {"name": "r²SCAN", "program": "dft", "known_error": "In our tests on 74 crystals, 83 quadrupole couplings of various elements lay typically 10% from the measured ones, and within 25% four times in five, though small ones can be far off."}, "notes": ["The gradients are for atoms at rest. Vzz is the tensor's principal value of largest size. A coupling is the size of eQVzz/h, for the isotope's tabulated quadrupole moment Q (Stone, IAEA, INDC(NDS)-0833, 2021). A site's number counts its element's sites in the structure's order.", "Spin–orbit coupling is left out, which can move the gradients at and beside Hf. In our tests it moved some heavy elements' by next to nothing, and Bi's in Bi₂Se₃ by over half.", "The remaining notes are on the crystal's structure and ground state.", "r²SCAN puts the magnetic metals Cr, Fe and Co too low in energy beside many of their compounds, so one that has been made can seem unstable, most of all where that element is among its competing phases."], "caution": "Some of these results are doubtful; see the notes after them.", "values": {"sites": {"Hf1": {"Vzz_1e21_V_per_m2": -9.37, "asymmetry": 0.12, "isotope": "177Hf", "quadrupole_coupling_size_MHz": 764, "highest_NQR_line_MHz": 163}, "Hf2": {"Vzz_1e21_V_per_m2": 13.6, "asymmetry": 0.43, "isotope": "177Hf", "quadrupole_coupling_size_MHz": 1104, "highest_NQR_line_MHz": 232}, "Co1": {"Vzz_1e21_V_per_m2": 2.47, "asymmetry": 0.82, "Vzz_axis": "at 32° to its shortest bond (to Si)", "isotope": "59Co", "quadrupole_coupling_size_MHz": 25.1, "highest_NQR_line_MHz": 4.99}, "Co2": {"Vzz_1e21_V_per_m2": -2.25, "asymmetry": 0.87, "Vzz_axis": "along a", "isotope": "59Co", "quadrupole_coupling_size_MHz": 22.8, "highest_NQR_line_MHz": 4.49}, "Co3": {"Vzz_1e21_V_per_m2": -3.64, "asymmetry": 0.94, "Vzz_axis": "along a", "isotope": "59Co", "quadrupole_coupling_size_MHz": 37.0, "highest_NQR_line_MHz": 7.18}, "Si1": {"Vzz_1e21_V_per_m2": 5.59, "asymmetry": 0.11}, "Si2": {"Vzz_1e21_V_per_m2": -2.1, "asymmetry": 0.65}, "Si3": {"Vzz_1e21_V_per_m2": 3.48, "asymmetry": 0.29}, "Si4": {"Vzz_1e21_V_per_m2": 2.68, "asymmetry": 0.77}, "Si5": {"Vzz_1e21_V_per_m2": 1.92, "asymmetry": 0.43}}}, "structure": {"cell": {"a": 3.812, "b": 22.441, "c": 6.236}, "sites": [["Hf", "4a", 0, 0.0238, 0], ["Hf", "4a", 0, 0.3259, 0.011], ["Co", "4a", 0, 0.1072, 0.2649], ["Co", "4a", 0, 0.2766, 0.4773], ["Co", "4a", 0, 0.4469, 0.2271], ["Si", "4a", 0, 0.0954, 0.6288], ["Si", "4a", 0, 0.2048, 0.1896], ["Si", "4a", 0, 0.2163, 0.7806], ["Si", "4a", 0, 0.3795, 0.5236], ["Si", "4a", 0, 0.4484, 0.8447]], "relaxed_in": "r²SCAN", "starting_structure": "a calculated one from the Alexandria database"}, "ground_state": {"method": "r²SCAN", "program": "dft", "energy_above_hull_meV_per_atom": 47, "magnetic_order": "none"}, "notes_on_the_results": {"notes": ["By Löwdin's projections, Co1's d orbitals hold 8.05 electrons, and dxy + dx²−y² − (dxz + dyz)/2 − dz² is +0.02, with z along the axis of Vzz; Co2's d orbitals hold 8.08 electrons, and dxy + dx²−y² − (dxz + dyz)/2 − dz² is −0.04, with z along the axis of Vzz; Co3's d orbitals hold 8.02 electrons, and dxy + dx²−y² − (dxz + dyz)/2 − dz² is −0.05, with z along the axis of Vzz. These counts move charge from anions to cations, so they compare only between sites with like neighbours, and to about 0.03 electron. A positive imbalance makes Vzz more positive, but uneven p orbitals, which aren't counted, often outweigh it.", "At Hf1, Hf2, Si1, Si2, Si3, Si4 and Si5, a coarser mesh of k-points may change the gradient by up to a quarter, or by 0.04 × 10²¹ V/m² where it is small.", "Where the asymmetry is near 1, Vzz's sign and axis say little."]}, "run_times": {"this_property": ["r²SCAN single point with electric field gradients, 2 runs (20 atoms): 36 s (360 k-points) and 69 s (800 k-points) on 16 vCPUs (AMD EPYC).", "r²SCAN single point (20 atoms, 360 k-points): 48 s on 16 vCPUs (AMD EPYC).", "Together these used 41 vCPU-minutes."]}}